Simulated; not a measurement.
{"property": "binding energies and charge levels of a defect pair", "host": "zinc-blende InP", "formula": "InP", "space_group": "F-43m", "defect": "S on a site of P next to Zn on a site of In", "symbol": "S_P–Zn_In", "method": "The defects' values and the gaps are calculated by DFT, and not measured. The main ones are the hybrid HSE06's, with r²SCAN's beside them where those were obtained. The program is the DFT code, a plane-wave PAW code, at 420 eV, with one mean-value k-point in each supercell. In every functional the cell is held at r²SCAN's lattice, and the host's sites and the distances between them are r²SCAN's. At each charge r²SCAN relaxed many starts in the small cell (sites, bonds made or broken, spins and random moves), and the best of those in the main cell. HSE06 then relaxed the best few at the charges that might be stable, with further starts where a carrier might settle on one atom. In the main cell the lowest states' energies add r²SCAN's change from that k-point to a 2×2×2 mesh. Charged cells have Kumagai and Oba's correction (Phys. Rev. B 89, 195205), by our own code, with the static permittivity. Band edges are the perfect crystal's in the same functional, a hybrid's from a coarse mesh plus r²SCAN's change to a fine one, and they aren't shifted to the measured gap. As a check of the size, r²SCAN's lowest structures were relaxed again in the large cell. There is no spin–orbit coupling, dispersion term or vibrational energy. Each run's spin is collinear and fixed. Open shells with no net spin were tried only on dangling bonds in a covalent crystal, or where some moments had turned over by themselves. Holes on separate anions were mostly tried only with parallel spins, so their net spin is undecided.", "known_error": "Against 60 measured levels of pairs, most of them in Si and none a deep one in an oxide, this method's HSE06 missed by 0.09 eV on average and by at most 0.42, so close levels or spins may be in the wrong order, and 14 of the 60 came out metastable or at or beyond a band's edge. Against 18 measured binding energies HSE06 missed by 0.21 eV on average and by at most 0.74, nearly always binding too strongly. Other functionals' values weren't checked against measurements. Levels in wide-gap oxides and nitrides are probably less sure, since they move with the share of exact exchange. The large cell moved about 95% of r²SCAN's levels and bindings by 0.09 eV or less, though it tends to move a layered host's further. Searching 61 defects again, with three times the random moves, found a lower state in HSE06 for 5 of them, by 0.2 to 0.5 eV, and at 7 of 183 stable charges.", "definitions": "The two parts are nearest neighbours of their kinds of site, and an interstitial lies beside its partner or on an atom beside it. A binding energy is the separate parts' energy less the pair's, so it's positive where they attract. At a fixed charge the parts share it in the cheapest way that their counted states allow, which may leave a hole (h⁺) or an electron (e⁻) to the crystal. At a given Fermi level each has its own stable charge, and electrons come and go at that level. A neutral defect is the lowest of its neutral state and its charged ones with their carriers given to the crystal, at the band's edge or self-trapped. Each charge has the lowest sites, shape and spin that were found for it, so a level may join states on unlike sites. Levels are thermodynamic. Stable charges, structures and unlabelled values are HSE06's. A level at or just beyond an edge is of a localised state, and may lie inside the real gap, above all where HSE06's is too narrow. Another functional's values are for the same charges, from its own valence band, and may lie outside its own gap. They're left out where no such state was obtained in it, or its lowest isn't counted. A state isn't counted if a carrier has over 30% of its weight spread on the far half of the atoms, so shallow, hydrogen-like levels are missing, and such a donor or acceptor shows as charged across the gap. Nor is one in which the host breaks down at an extreme charge, by joining its anions with more holes than the parts bring or by further atoms leaving their sites, though most that have a milder charge's shape do count, as do most pairs with v_O at +2. Such states weren't searched in full. A state's energy is its cell's less the perfect cell's, with its electrons exchanged at the valence band's top and no reservoir for its atoms. Its nearest atoms are in Å from its middle. An atom's moment is the spin in its share of the cell, which can be a neighbour's dangling bond's. A small v is a vacancy.", "notes_with_values_in_HSE06_unless_they_name_another_method": [], "band_gap_eV": {"HSE06": 1.35, "r2SCAN": 1.03}, "binding_energies": {"at_fixed_charge": [{"reaction": "S_P(+1) + Zn_In(-1) → S_P–Zn_In(0)", "binding_eV": {"HSE06": 0.45, "r2SCAN": 0.41, "r2SCAN_in_the_large_cell": 0.41}}], "by_fermi_level_in_HSE06": [{"fermi_level": "the valence band's top", "reaction": "S_P(+1) + Zn_In(-1) → S_P–Zn_In(0)", "binding_eV": {"HSE06": 0.45}}, {"fermi_level": "mid-gap", "reaction": "S_P(+1) + Zn_In(-1) → S_P–Zn_In(0)", "binding_eV": {"HSE06": 0.45}}, {"fermi_level": "the conduction band's bottom", "reaction": "S_P(+1) + Zn_In(-1) → S_P–Zn_In(0)", "binding_eV": {"HSE06": 0.45}}], "between_neutral_defects_in_HSE06": {"binding_eV": {"HSE06": 1.8}, "with_their_carriers_in_the_crystal": ["S_P(+1)", "Zn_In(-1)"]}, "further_apart_in_r2SCAN": {"charge": 0, "about": "Some pairings beyond nearest neighbours, on the nearest pair's kinds of site, each relaxed once at its spin, with no search. A negative energy means that it's bound more strongly.", "pairings": [{"sites_apart_Å": 4.9, "energy_above_the_nearest_pair_eV": {"r2SCAN": 0.17}}]}}, "stable_charges_in_HSE06": [0], "charge_transition_levels": [], "parts_alone": {"S_P": {"stable_charges_in_HSE06": [1], "charge_transition_levels": []}, "Zn_In": {"stable_charges_in_HSE06": [-1], "charge_transition_levels": []}}, "states": [{"method": "HSE06, with r²SCAN's change to the finer mesh in its energy", "charge": 0, "stable_for_fermi_levels_eV": [0.0, 1.35], "net_spin_μB": 0, "structure": "One Zn lies on a 4-fold site of In, with 3 P at 2.40 Å and 1 S at 2.63 Å. One S lies on a 4-fold site of P, with 3 In at 2.61 Å and 1 Zn at 2.63 Å. Those two atoms are 2.63 Å apart.", "energy_eV": {"HSE06": 2135.66}, "of_which_Kumagai_Oba_correction_eV": 0, "nearest_atoms": ["Zn 0.76 0.76 -0.76", "S -0.76 -0.76 0.76", "P 2.09 -0.73 -2.09", "P -0.73 2.09 -2.09", "P 2.09 2.09 0.73", "In 0.71 -2.28 2.28", "In -2.29 0.71 2.28", "In -2.29 -2.28 -0.71"]}], "search": {"charges_tried": [-2, -1, 0, 1, 2], "r2SCAN_relaxations_in_the_small_cell": 235, "r2SCAN_relaxations_in_the_main_cell": 16, "HSE06_relaxations": 1}, "host_crystal": {"lattice": "relaxed in r²SCAN", "primitive_cell_Å": ["2.9536 -2.9536 0.0000", "-2.9536 0.0000 -2.9536", "2.9536 2.9536 0.0000"], "atoms_Å": ["In 0.0000 0.0000 0.0000", "P 1.4768 -1.4768 -1.4768"], "static_permittivity_in_r2SCAN_xx_yy_zz": [12.7, 12.7, 12.7], "supercells": {"small": {"atoms": 64, "nearest_image_Å": 11.8}, "main": {"atoms": 216, "nearest_image_Å": 17.7, "matrix": [[-3, -6, -3], [-3, 0, 3], [-3, 0, -3]], "k_point": [0.23, -0.23, -0.25]}, "large": {"atoms": 512, "nearest_image_Å": 23.6}}}, "run_times": ["search of many r²SCAN relaxations, four at a time, in the small cell, 9 runs (64 atoms): 807 to 2,352 s each on 16 vCPUs (AMD EPYC).", "r²SCAN relaxation, in the main cell, 18 runs: 4 to 14 s each on one H100.", "HSE06 band edges, in the primitive cell (2 atoms): 10 s on 32 vCPUs (AMD EPYC).", "r²SCAN band edges, in the primitive cell, 2 runs (2 atoms): 5 to 24 s each on 32 vCPUs (AMD EPYC).", "HSE06 relaxation, in the main cell, 2 runs: 12 to 14 s each on one H100.", "r²SCAN single point, in the main cell on 2×2×2 k-points, 8 runs: 8 to 9 s each on one H100.", "r²SCAN single point, in the main cell: 5 s on one H100.", "r²SCAN relaxation, in the large cell, 2 runs: 12 to 20 s each on one H100."]}